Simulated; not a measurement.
{"formula": "Bi3Se4", "space_group": "R-3m", "property": "thermal expansion", "method": {"name": "the quasi-harmonic approximation to first order (Grüneisen's relation), by finite displacements in r²SCAN+rVV10", "program": "The DFT code for the forces and stresses, with our own scripts for the phonons and their sums", "known_error": "In our test of r²SCAN+rVV10 on four simple layered crystals, none of them a halide, a metal or a magnet, the mean coefficient was up to 15% from the measured one, and an axis's up to a third."}, "notes": ["The modes and the stiffness are kept as at 0 K, so above 300 K a real crystal's coefficient usually rises further than these do.", "The listed modes are at the volume of 0 K, and their Grüneisen parameters are for pressure from all sides. A single mode's is less sure than a group's, above all at a low frequency.", "In a metal the axes are much less sure than their mean.", "Left out are defects, melting and other changes of phase, and any anharmonicity beyond the modes' shift with strain.", "A mean coefficient is over the directions, and at one temperature unless a range is named. The bulk moduli are Reuss's bound. Those at 0 and 300 K are the static lattice's at those temperatures' volumes, so they have only the softening that comes from swelling. The modes are grouped by frequency, and their Grüneisen parameters are weighted by heat capacity. Those, the thermal pressures and any compliances are at the volume of 0 K with zero-point motion, and the mean coefficient is the thermal pressure over three times the modulus there.", "Wavevectors q are in the reciprocal axes of the conventional cell.", "The vibrations are calculated without spin–orbit coupling, which can shift them with such heavy atoms."], "caution": "Some of these results are doubtful; see the notes after them.", "values": {"mean_linear_expansion_at_300_K_1e-6_per_K": 18.8, "expansion_by_axis_at_300_K_1e-6_per_K": {"a": 2.7, "b": 2.7, "c": 51}, "thermal_pressure_by_axis_at_300_K_MPa_per_K": {"a": 1.6, "b": 1.6, "c": 1.9}, "compliances_at_0_K_per_TPa": null, "mean_linear_expansion_by_temperature_1e-6_per_K": {"100 K": 16.8, "200 K": 18.5, "300 K": 18.8, "400 K": null, "500 K": null, "700 K": null, "1000 K": null, "1300 K": null}, "mean_linear_expansion_from_300_to_1000_K_1e-6_per_K": null, "fully_quasi_harmonic_expansion_at_300_K_1e-6_per_K": null, "mean_gruneisen_parameter_at_300_K": 1.29, "mean_frequency_by_third_of_the_modes_cm-1": {"lowest": 44, "middle": 89, "highest": 134}, "gruneisen_parameter_by_third_of_the_modes": {"lowest": 1.4, "middle": 1.7, "highest": 0.8}, "part_of_mean_expansion_by_third_of_the_modes_1e-6_per_K": {"lowest": 6.9, "middle": 8.0, "highest": 4.0}, "thermal_pressure_at_300_K_MPa_per_K": 1.8, "zero_point_swelling_percent_of_volume": 0.33, "volume_at_300_K_Å3_per_atom": 29.59, "density_at_300_K_g_per_cm3": 7.56, "static_bulk_modulus_GPa": 34, "bulk_modulus_at_0_K_GPa": null, "bulk_modulus_at_300_K_GPa": null, "heat_capacity_at_constant_pressure_at_300_K_J_per_K_mol_atoms": 25.3, "specific_heat_at_300_K_J_per_g_K": 0.188, "electrons_part_of_heat_capacity_J_per_K_mol_atoms": 0.3, "calculated_wavevectors": [{"at": "Γ", "modes_as_cm-1_and_gruneisen_parameter": [[32, 3.2], [32, 3.2], [47, 1.6], [47, 1.6], [48, 3.4], [71, 1.0], [90, 3.2], [90, 3.2], [91, 1.9], [91, 1.9], [112, 1.1], [119, 0.9], [119, 0.9], [134, 1.3], [134, 1.3], [152, 0.6], [155, 0.5], [159, 0.3]]}, {"at": "q = (0, 0, 3/2)", "modes_as_cm-1_and_gruneisen_parameter": [[16, 7.8], [16, 7.8], [21, 8.1], [29, 1.5], [29, 1.5], [39, 0.8], [47, 1.8], [47, 1.8], [75, 1.6], [79, 1.9], [79, 1.9], [95, 2.4], [95, 2.4], [119, 1.7], [128, 1.9], [128, 1.9], [130, 0.8], [130, 0.8], [149, 0.6], [154, 0.3], [159, 0.4]]}, {"at": "q = (0, 1/5, 1)", "modes_as_cm-1_and_gruneisen_parameter": [[20, 3.4], [22, 2.1], [28, 2.7], [34, 2.2], [42, 1.0], [48, 2.2], [48, 1.7], [61, 1.6], [70, 1.3], [82, 3.0], [90, 2.3], [93, 1.9], [97, 1.7], [114, 1.1], [117, 1.2], [118, 1.3], [129, 1.3], [142, 0.6], [145, 0.5], [152, 0.5], [153, 0.6]]}, {"at": "q = (1/5, 0, 1/2)", "modes_as_cm-1_and_gruneisen_parameter": [[13, 1.4], [20, 0.4], [22, 0.3], [35, 2.6], [46, 1.5], [48, 1.7], [49, 2.9], [62, 1.4], [70, 1.4], [74, 2.0], [86, 1.8], [100, 2.4], [100, 1.8], [116, 1.4], [117, 1.1], [120, 1.4], [128, 1.2], [139, 0.5], [147, 0.6], [152, 0.5], [153, 0.6]]}, {"at": "q = (0, 2/5, 1/2)", "modes_as_cm-1_and_gruneisen_parameter": [[34, -0.3], [37, 0.0], [44, 1.8], [46, 1.7], [51, 1.1], [53, 1.3], [66, 0.6], [73, 1.3], [76, 2.1], [84, 1.3], [93, 2.9], [93, 2.0], [99, 1.1], [110, 1.1], [110, 1.1], [125, 1.3], [126, 0.8], [132, 0.8], [139, 0.7], [148, 0.6], [151, 0.5]]}, {"at": "q = (2/5, 0, 1)", "modes_as_cm-1_and_gruneisen_parameter": [[38, 0.7], [40, 1.2], [42, 0.9], [43, 1.1], [52, 1.3], [53, 1.4], [66, 0.4], [72, 1.4], [75, 1.9], [84, 1.4], [86, 2.7], [93, 2.1], [98, 0.8], [113, 1.2], [116, 1.8], [122, 1.1], [126, 0.9], [133, 0.7], [138, 0.8], [147, 0.4], [151, 0.6]]}, {"at": "q = (1/5, 1/5, 0)", "modes_as_cm-1_and_gruneisen_parameter": [[30, -0.5], [38, 1.1], [41, -0.1], [46, 1.9], [49, 1.5], [59, 1.0], [62, 1.6], [63, 1.3], [77, 1.8], [88, 1.9], [90, 2.2], [90, 1.2], [102, 2.3], [109, 1.3], [111, 1.2], [118, 1.4], [137, 0.7], [138, 0.4], [142, 0.5], [146, 0.8], [147, 0.7]]}, {"at": "q = (1/5, 1/5, 3/2)", "modes_as_cm-1_and_gruneisen_parameter": [[33, 1.0], [38, 1.2], [40, -0.2], [45, 1.7], [48, 1.2], [57, 0.1], [63, 1.5], [64, 2.2], [76, 1.6], [88, 1.2], [90, 2.4], [93, 2.4], [99, 1.8], [109, 1.3], [111, 1.1], [115, 1.1], [137, 0.7], [139, 0.6], [141, 0.6], [146, 0.7], [147, 0.7]]}, {"at": "q = (2/5, 1/5, 1/2)", "modes_as_cm-1_and_gruneisen_parameter": [[40, 0.6], [40, 0.8], [49, 1.1], [55, 1.1], [55, 1.7], [61, 0.8], [68, 0.8], [76, 0.7], [84, 1.2], [86, 1.6], [87, 2.2], [89, 1.9], [100, 1.6], [107, 1.4], [113, 1.2], [123, 1.1], [128, 0.7], [135, 0.6], [135, 1.0], [142, 0.6], [145, 0.7]]}, {"at": "q = (1/5, 2/5, 1)", "modes_as_cm-1_and_gruneisen_parameter": [[38, 0.0], [43, 1.0], [49, 1.2], [54, 1.1], [56, 1.0], [61, 0.9], [69, 0.9], [77, 1.0], [84, 1.4], [87, 1.9], [88, 2.1], [95, 1.1], [98, 2.4], [105, 1.1], [115, 1.3], [123, 1.1], [131, 0.9], [132, 0.6], [136, 0.7], [144, 0.6], [145, 0.7]]}]}, "measured": ["Measured: volume 29.67 Å³/atom (diffraction)."], "structure": {"cell": {"a": 4.325, "c": 37.706}, "sites": [["Bi", "3a", 0, 0, 0], ["Bi", "6c", 0, 0, 0.4281], ["Se", "6c", 0, 0, 0.1313], ["Se", "6c", 0, 0, 0.2905]], "relaxed_in": "r²SCAN+rVV10", "starting_structure": "a calculated one from the Materials Project"}, "ground_state": {"method": "r²SCAN+rVV10", "program": "dft", "energy_above_hull_meV_per_atom": 76, "magnetic_order": "none"}, "notes_on_the_results": {"notes": ["The phonons are frozen waves at the 10 distinct wavevectors of a superlattice 21.6 Å across, in supercells of up to 70 atoms, with the crystal pulled and pushed by up to 0.8%. The modes that bend and part the layers lie in a small part of the zone, so our own scripts interpolate the force constants to a dense mesh, leaving out the long-range field of any polar mode. A superlattice 17.3 Å across was passed over, since its interpolated modes dip too low.", "As a check, a set that samples the zone more coarsely (the 4 distinct wavevectors of a superlattice 8.6 Å across, in supercells of up to 14 atoms) gives a mean coefficient of 19.4 × 10⁻⁶/K and a mean Grüneisen parameter of 1.33, both at 300 K. Along an axis the two sets' coefficients differ by up to 2.9 × 10⁻⁶/K.", "By 400 K its length along an axis has changed by over 1.7%, beyond which this first-order theory isn't trusted. At face value, and if the crystal stays solid, its mean coefficients in 10⁻⁶/K are 18.9 at 400 K, 18.9 at 500 K, 18.9 at 700 K, 18.9 at 1000 K, 18.9 at 1300 K and an average of 18.9 from 300 to 1000 K, none of which is counted as a result.", "The full quasi-harmonic approximation, which lets the crystal soften as it swells, runs away by 300 K. So the first-order values are less sure than usual, above all along an axis. Here the full approximation takes each frequency as a straight line in the strain. In our test on seven cubic crystals, a fifth to a third of its rise over the first-order value came from that simplification.", "In the coarser set of wavevectors, the Grüneisen parameters of the groups of modes differ by up to 0.38, and their mean frequencies by up to 7%.", "Modes with a negative Grüneisen parameter cancel under 1% of what the rest adds to the mean coefficient. In the coarser set that share is 0%.", "The bulk modulus changes far more steeply with the volume than a crystal's usually does. So only the static one is counted as a result, and the coefficients, which are divided by that at 0 K, are less sure.", "In DFT the crystal has no imaginary mode at the wavevectors that were calculated for these numbers, at the volume that it has at rest. The electrons are smeared by 0.25 eV, which can hide an instability that comes from states near the Fermi level. The crystal is stable throughout the zone in the learned potentials PET-OMAD, PET-MAD and PET-OMat, on structures that the potentials relaxed and DFT didn't.", "A separate calculation of its harmonic spectrum, by frozen waves, found no imaginary mode at its own wavevectors."]}, "run_times": {"this_property": ["The learned potential PET-OMAD, relaxation, and quasi-harmonic phonons in supercells (7-atom unit cell): 1.7 min on 4 vCPUs (AMD EPYC).", "The learned potential PET-MAD, relaxation, and quasi-harmonic phonons in supercells (7-atom unit cell): 2.0 min on 4 vCPUs (AMD EPYC).", "The learned potential PET-OMat, relaxation, and quasi-harmonic phonons in supercells (7-atom unit cell): 1.7 min on 4 vCPUs (AMD EPYC).", "r²SCAN+rVV10 single point, 16 runs (7 atoms, 432 k-points): from 18 s to 23 s (535 eV cutoff) on 4 vCPUs (AMD EPYC), summing to 5.4 min.", "r²SCAN+rVV10 single point, 488 runs: from 8 s (7 atoms, 160 k-points) to 6.4 min (70 atoms, 16 k-points) on 16 vCPUs, summing to 11 h.", "Together these used 176 vCPU-hours."]}}